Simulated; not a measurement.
{"formula": "MgMoF6", "space_group": "P-31c", "property": "refractive index and optical absorption", "method": {"name": "r²SCAN+U by independent particles, moved to HSE06's gap, without excitons, local fields, phonons or spin–orbit coupling", "program": "dft", "known_error": "We have no test on magnets, and in our tests on 54 other crystals with direct gaps over 1.2 eV, it missed the refractive index measured below the gap by 3% on average."}, "notes": ["In a magnet one shift for all transitions is crude, and those within an ion's own shell, which colour many such crystals, are missing.", "The onsets share the error of HSE06's gap. In our one test on a magnet of a 4d or 5d metal HSE06's gap was about 2 eV wider than the measured one, and in 44 magnetic insulators of 3d metals it missed by 0.7 eV on average.", "The remaining notes are on the crystal's structure and ground state.", "The gap in r²SCAN+U may be too narrow, but a U on Mo or W can also open a gap in a crystal that is really a metal.", "r²SCAN+U can choose the wrong magnetic order, or give one to a crystal that really has none."], "caution": "Some of these results are doubtful; see the notes after them.", "structure": {"cell": {"a": 4.968, "c": 9.491}, "sites": [["Mg", "2c", "1/3", "2/3", 0.25], ["Mo", "2b", 0, 0, 0], ["F", "12i", 0.0312, 0.3306, 0.1247]], "relaxed_in": "r²SCAN+U (U = 2.7 eV on Mo)", "starting_structure": "a calculated one from the Alexandria database"}, "values": {"refractive_index_at_long_wavelengths": 1.57, "electronic_permittivity": 2.46, "refractive_index_at_589_nm": 1.59, "refractive_index_at_589_nm_by_polarisation": {"across c": 1.58, "along c": 1.6}, "birefringence_at_long_wavelengths": 0.017, "birefringence_at_589_nm": 0.018, "abbe_number": null, "onset_of_direct_absorption_at_1_per_μm_eV": 5.27, "onset_above_band_gap_eV": 2.92, "onset_of_direct_absorption_at_10_per_μm_eV": 5.4, "direct_absorption_at_589_nm_per_μm": 0, "efficiency_of_an_ideal_solar_cell_0.5_μm_thick_by_direct_absorption_percent": 0.3}, "ground_state": {"method": "r²SCAN+U", "program": "dft", "energy_above_hull_meV_per_atom": 10, "magnetic_order": "antiferromagnetic", "kind_of_order_is_decided_in_this_method": false}, "notes_on_the_results": {"notes": ["Every transition is moved up by 0.34 eV, which makes the least direct gap 2.38 eV, as in HSE06. The band gap in HSE06 is 2.35 eV, and without phonons nothing is absorbed between the two.", "The transition across r²SCAN+U's least direct gap, at M, is forbidden or nearly so: its Kane energy 2|p|²/m is under 0.01 eV. No transition at that point up to 3.0 eV higher has a mean Kane energy of 1 eV.", "Direct absorption that is under 1 per μm, but can still matter in a thick piece, begins at the least direct gap of 2.38 eV.", "Some polarisation reaches 1 per μm at 4.65 eV, but from 4.75 to 5.26 eV none does, and only at 5.35 eV do they all. By axis, it is first reached at 5.27 eV across c and 4.65 eV along c. In between, the strongest absorption falls back to 0.00 per μm, at 4.97 eV.", "Up to 9 eV, the mean ε₂, smoothed by 0.1 eV, has peaks of 1.6 at 5.6 eV, 1.3 at 6.6 eV and 1.4 at 7.8 eV.", "The mean index rises by 0.0118 from 656 to 486 nm, for an Abbe number of 49.7, which doesn't count, since the crystal absorbs at or near those wavelengths.", "Sunlight (AM1.5G) offers 8.2 mA/cm² above the band gap of 2.35 eV, of which a film 500 nm thick on a mirror, with no reflection at its front, absorbs 0.2. With only the radiative loss of a perfect absorber with that gap, a film's efficiency would be 0.3%.", "A weaker band lies below the main absorption, and the onset at 1 per μm may be either's.", "The remaining notes are on the crystal's structure and ground state.", "The crystal lies 10 meV per atom above another structure of this formula, one from the Materials Project in space group R-3.", "The magnetic order is undecided, since the lowest states are too close to rank with confidence.", "The gap depends on the order: in r²SCAN+U and on the same k-points, another state, with a net moment of 2.0 μB per formula unit, has a gap that is 0.17 eV narrower."]}, "run_times": {"this_property": ["HSE06 single point with band energies, 2 runs (16 atoms, 48 k-points, bands at 4 k-points, spin-polarised): 46 to 47 s each on 16 vCPUs (AMD EPYC).", "PBEsol+U single point, 2 runs (16 atoms, 18 k-points, spin-polarised): 6 s each on 4 vCPUs (AMD EPYC).", "PBEsol+U search for the lowest filling of the orbitals (16 atoms, 18 k-points, spin-polarised, light settings): 27 s on 4 vCPUs (AMD EPYC).", "r²SCAN+U single point with independent-particle optics (16 atoms, 256 k-points, 122 bands, k·p interpolation between the k-points, spin-polarised): 39 s on 16 vCPUs (AMD EPYC).", "r²SCAN+U single point with independent-particle optics (16 atoms, 256 k-points, 1 k-point for the optics, 33 empty bands, spin-polarised): 23 s on 16 vCPUs (AMD EPYC).", "Together these used 44 vCPU-minutes."]}}